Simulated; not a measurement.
{"formula": "InPO4·2H2O", "space_group": "P2_1/c", "property": "electric field gradients and quadrupole couplings", "method": {"name": "r²SCAN", "program": "dft", "known_error": "In our tests on 74 crystals, 83 quadrupole couplings of various elements lay typically 10% from the measured ones, and within 25% four times in five, though small ones can be far off."}, "notes": ["The gradients are for atoms at rest. Vzz is the tensor's principal value of largest size. A coupling is the size of eQVzz/h, for the isotope's tabulated quadrupole moment Q (Stone, IAEA, INDC(NDS)-0833, 2021). A site's number counts its element's sites in the structure's order.", "Spin–orbit coupling is left out, which can move the gradients at and beside In. In our tests it moved some heavy elements' by next to nothing, and Bi's in Bi₂Se₃ by over half.", "Our tests had no ²H. Where water or a CH₃, NH₃ or NH₄ group turns, a measured coupling is an average, and can be far smaller.", "The remaining notes are on the crystal's structure and ground state.", "The gap in r²SCAN is typically 20 to 30% too narrow, by our tests."], "caution": "Some of these results are doubtful; see the notes after them.", "structure": {"cell": {"a": 5.385, "b": 10.392, "c": 10.083, "beta": 118.81}, "sites": [["In", "4e", 0.123, 0.1714, 0.2112], ["H", "4e", 0.0869, 0.0393, 0.7418], ["H", "4e", 0.3752, 0.1547, 0.5289], ["H", "4e", 0.3588, 0.5466, 0.289], ["H", "4e", 0.4035, 0.6857, 0.0257], ["P", "4e", 0.2675, 0.6431, 0.6742], ["O", "4e", 0.06, 0.6666, 0.7363], ["O", "4e", 0.161, 0.7091, 0.5192], ["O", "4e", 0.1506, 0.5501, 0.2401], ["O", "4e", 0.2962, 0.0034, 0.1601], ["O", "4e", 0.42, 0.1378, 0.4471], ["O", "4e", 0.4413, 0.2012, 0.7147]], "relaxed_in": "r²SCAN", "starting_structure": "a calculated one from the Materials Project"}, "values": {"sites": {"In": {"Vzz_1e21_V_per_m2": -2.66, "asymmetry": 0.66, "Vzz_axis": "at 17° to its shortest bond (to O)", "isotope": "115In", "quadrupole_coupling_size_MHz": 49.7, "highest_NQR_line_MHz": 7.99}, "H1": {"Vzz_1e21_V_per_m2": 2.86, "asymmetry": 0.17, "isotope": "2H", "quadrupole_coupling_size_MHz": 0.198, "highest_NQR_line_MHz": 0.156}, "H2": {"Vzz_1e21_V_per_m2": 3.41, "asymmetry": 0.11, "isotope": "2H", "quadrupole_coupling_size_MHz": 0.236, "highest_NQR_line_MHz": 0.183}, "H3": {"Vzz_1e21_V_per_m2": 3.25, "asymmetry": 0.13, "isotope": "2H", "quadrupole_coupling_size_MHz": 0.224, "highest_NQR_line_MHz": 0.176}, "H4": {"Vzz_1e21_V_per_m2": 3.08, "asymmetry": 0.16, "isotope": "2H", "quadrupole_coupling_size_MHz": 0.213, "highest_NQR_line_MHz": 0.168}, "P": {"Vzz_1e21_V_per_m2": -0.189, "asymmetry": 0.89}, "O1": {"Vzz_1e21_V_per_m2": 10.0, "asymmetry": 0.42, "isotope": "17O", "quadrupole_coupling_size_MHz": 6.2, "highest_NQR_line_MHz": 1.8}, "O2": {"Vzz_1e21_V_per_m2": 10.1, "asymmetry": 0.39, "isotope": "17O", "quadrupole_coupling_size_MHz": 6.28, "highest_NQR_line_MHz": 1.83}, "O3": {"Vzz_1e21_V_per_m2": -12.6, "asymmetry": 0.64, "isotope": "17O", "quadrupole_coupling_size_MHz": 7.78, "highest_NQR_line_MHz": 2.18}, "O4": {"Vzz_1e21_V_per_m2": 10.2, "asymmetry": 0.44, "isotope": "17O", "quadrupole_coupling_size_MHz": 6.3, "highest_NQR_line_MHz": 1.83}, "O5": {"Vzz_1e21_V_per_m2": -13.3, "asymmetry": 0.62, "isotope": "17O", "quadrupole_coupling_size_MHz": 8.25, "highest_NQR_line_MHz": 2.32}, "O6": {"Vzz_1e21_V_per_m2": 10.4, "asymmetry": 0.32, "isotope": "17O", "quadrupole_coupling_size_MHz": 6.43, "highest_NQR_line_MHz": 1.89}}}, "ground_state": {"method": "r²SCAN", "program": "dft", "energy_above_hull_meV_per_atom": 0, "magnetic_order": "none"}, "notes_on_the_results": {"notes": ["By Löwdin's projections, In's p orbital along the axis of Vzz holds 0.36 electrons, and the two across it 0.36 each on average. These counts move charge from anions to cations, so they compare only between sites with like neighbours, and to about 0.03 electron. In our tests an imbalance of under 0.2 electron followed the gradient poorly.", "Where the asymmetry is near 1, Vzz's sign and axis say little."]}, "run_times": {"this_property": ["r²SCAN single point with electric field gradients (48 atoms, 84 k-points): 16 s on 16 vCPUs (AMD EPYC).", "r²SCAN single point (48 atoms, 84 k-points): 25 s on 16 vCPUs (AMD EPYC).", "Together these used 11 vCPU-minutes."]}}